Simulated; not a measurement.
{"property": "hyperfine couplings of a paramagnetic defect, as ESR and ENDOR would see them", "host": "monoclinic HfO₂", "formula": "HfO2", "defect": "La on a site of Hf", "symbol": "La_Hf", "charge": 1, "spin_S": "1", "method": "Every coupling is calculated by DFT, and not measured, in the plane-wave PAW program VASP 6.6.1 (a patched build), with the tensors as in Szász, Hornos, Marsman and Gali (Phys. Rev. B 88, 075202). Each is under its method's name: the screened hybrid HSE06; DD-PBE0, an unscreened hybrid with a share of 1/ε∞ = 0.22 of exact exchange (with ε∞ from r²SCAN in our DFT code); the meta-GGA r²SCAN; or the GGA PBEsol. With less exact exchange a trapped carrier tends to spread further. The cell has 144 sites, on r²SCAN's lattice from our DFT code, with the Γ point alone, a cutoff of 400 eV and the PAW files Hf_sv, La_GW and O. The starting structure and the spin came from an earlier search over sites, shapes and spins, in r²SCAN and HSE06 in our DFT code. HSE06 relaxed it at that spin, aiming at forces under 0.05 eV/Å. Each method was then made self-consistent at that one structure and spin, from HSE06's orbitals. The contact term includes VASP's perturbative term for the core's polarisation at O, which VASP finds with a GGA's potential in every method. It leaves out the frozen core's polarisation at Hf and La. No quadrupole coupling is given for La and Hf, as the field gradient there depends too much on the PAW file or on spin–orbit coupling. No zero-field splitting is given, since this method can't give one for spins on heavier atoms or on separate anions. The calculation is scalar-relativistic, with no spin–orbit coupling, and so has no g shift and no orbital term. It has no vibrations either. Nuclear spins, moments and abundances are from EasySpin's table, after Stone (IAEA INDC(NDS)-0658 and 0650).", "lab_check": "For nuclei other than transition-metal guests' own, the method passed its check against 73 measured couplings of 45 centres: HSE06's median error in a coupling's size was 7%, with 65 within 30%. DD-PBE0's was 7%, r²SCAN's 10% and PBEsol's 19%. HSE06's median error in 16 measured quadrupole couplings' sizes was 8%, and 58 of 71 centres had the point group of their source's model. Signs weren't checked, and many of the measured values were read from abstracts or from others' tables. Another 8 measured centres have no finished calculation.", "known_error": "In tests in HSE06 on a few centres, the largest coupling of the atom with the most spin changed by up to 7% in a cell twice as large (5 centres, in SiC, AlN, Si₃N₄ and HfO₂), by up to 3% with a higher cutoff and finer grids (9 centres), and by under 1% when relaxed further (10). In the first two of those tests, weaker couplings changed by up to 11% and 6%. All of those were at the Γ point. For five more centres in smaller cells of InGaZnO₄, In₂O₃ and ZnO, three of them at a mean-value point, the higher cutoff and finer grids changed none by over 4%. In narrower gaps the spin reaches further, and the errors are larger: for Se⁺ in Si, in PBEsol, 512 sites on a mesh changed the nearest Si's coupling by about 20%, and a weaker one by over a factor of two. Each PAW file was tested on a few small radicals or free ions, against all-electron X2C in PySCF in the same functional, with the coupling's operator by our own code. Each isotope below has VASP's error in a for the worst test with s-like spin, and for the worst with pure p or d spin, whose a comes from polarisation alone, where there was such a test. Those errors are percentages of the all-electron HSE06 value, and a positive one lies on the side away from zero. With p or d spin, much of r²SCAN's and PBEsol's difference from HSE06 in a is this error in the core's treatment, so b and the atoms' spins compare the functionals more fairly. The field gradients weren't tested in that way. Quadrupole couplings of B, Zn, Ga, Ge and In may be somewhat off. Searching 61 defects again, with three times the random moves, found a lower state at 7 of their 183 stable charges (4%).", "definitions": "Couplings are for H = S·A·I, with the state's whole spin S, and include the sign of the isotope's magnetic moment. The isotropic part a is the contact term. The axial part b is half of the dipolar principal value of largest size, so an axial tensor has a + 2b along its axis and a − b across it. At g = 2, 28.0 MHz splits a line by 1 mT. Vzz is the electric field gradient's principal value of largest size, and η is |Vxx − Vyy|/|Vzz|. In the methods other than HSE06, b and Vzz are from the principal values whose axes lie nearest to HSE06's. An atom's spin is the net spin, in electrons, of all the space that is nearer to it than to any other atom, so a vacancy's is shared among its neighbours. The parts by angular momentum are those within its PAW sphere, which misses much of a diffuse orbital and can take in some of a neighbour's. Places are in Å from the defect's middle. They and the axes are in the Cartesian frame of the primitive cell below. A small v is a vacancy.", "notes": ["The search met a lower state, at this charge or another, in which the host had rearranged further or another defect had formed. That state wasn't taken as a start."], "structure_in_HSE06": {"in_words": "One La lies on a 7-fold site of Hf, with 7 O at 2.31 to 2.42 Å.", "atoms_as_element_x_y_z_spin": ["La 0.00 0.00 0.00 0.04", "O -0.90 1.51 -1.50 0.00", "O 1.00 -2.06 -0.50 0.52", "O 2.09 0.97 0.41 0.49", "O 0.69 -0.75 2.12 0.01", "O -1.29 1.55 1.28 0.01", "O -1.74 -1.27 1.10 0.01", "O -1.26 -1.21 -1.68 0.01", "O 3.95 1.40 1.29 0.45", "O 1.57 -4.14 0.26 0.43"]}, "spin_on_all_atoms_by_element": {"HSE06": {"Hf": -0.07, "La": 0.04, "O": 2.03}, "DD-PBE0": {"Hf": -0.06, "La": 0.04, "O": 2.02}, "r²SCAN": {"Hf": -0.06, "La": 0.04, "O": 2.02}, "PBEsol": {"Hf": -0.04, "La": 0.05, "O": 2.0}}, "isotopes": {"¹³⁹La": {"I": "7/2", "γ/2π_MHz/T": 6.061, "Q_barn": 0.2, "natural_abundance_percent": 99.91, "tests_on_radicals": {"with pure d spin": "none", "with s-like spin": {"all_electron_a_in_HSE06_MHz": 2920, "VASP's_error_percent": {"HSE06": -8, "r²SCAN": -11, "PBEsol": -17}}, "VASP's_error_in_b_in_HSE06_percent": -2}}, "¹⁷O": {"I": "5/2", "γ/2π_MHz/T": -5.774, "Q_barn": -0.0256, "natural_abundance_percent": 0.038, "tests_on_radicals": {"with s-like spin": {"all_electron_a_in_HSE06_MHz": -275, "VASP's_error_percent": {"HSE06": 3, "r²SCAN": 15, "PBEsol": 6}}, "with pure p spin": {"all_electron_a_in_HSE06_MHz": -58.8, "VASP's_error_percent": {"HSE06": 5, "r²SCAN": 69, "PBEsol": 19}}, "VASP's_error_in_b_in_HSE06_percent": 2}}, "¹⁷⁷Hf": {"I": "7/2", "γ/2π_MHz/T": 1.728, "Q_barn": 3.37, "natural_abundance_percent": 18.6, "tests_on_radicals": {"with pure d spin": "none", "with s-like spin": {"all_electron_a_in_HSE06_MHz": 511, "VASP's_error_percent": {"HSE06": 10, "r²SCAN": 10, "PBEsol": 12}}, "VASP's_error_in_b_in_HSE06_percent": -7}}}, "about_the_shells": "No symmetry was imposed on the runs. The approximate point group has those of the crystal's operations that keep the nearby atoms within 0.07 Å (0.2 Å in a flexible network, if its bonds match), and the main spins and their couplings within 15%, in HSE06 or on a mesh if one was run. Spins and tensors are averaged over it, since the supercell and its k-point often have less symmetry than the defect. Where they split like nuclei by more than that, the group found is too low. A shell is the nuclei of one element that lie about as far from the defect's middle and whose principal values match within about 5% of the largest, by symmetry or by chance. Its values are their mean, and its place, neighbours and axis are those of one of them. Only the defect's own atoms, those with the most spin and the most strongly coupled are given, and none that lies nearly as close to the defect's image in the next cell. The values are for one frozen structure, whose spin can be gathered on fewer atoms than ESR finds. A real centre that hops or tunnels between like distortions shows their average, and one on another of the host's sites may differ.", "approximate_point_group": "C1", "shells": [{"nucleus": "¹³⁹La", "count": 1, "role": "the defect's own", "place_Å": "0.00 0.00 0.00", "from_the_nearest_atom_with_the_most_spin_Å": 2.34, "neighbours": "7 O at 2.31 to 2.42 Å", "spin_on_each_atom": {"HSE06": 0.038, "DD-PBE0": 0.039, "r²SCAN": 0.041, "PBEsol": 0.046}, "spin_in_its_sphere_in_HSE06": {"s": 0.005, "p": 0.026, "d": 0.003, "f": 0.005}, "isotropic_a_MHz": {"HSE06": 93.9, "DD-PBE0": 92.8, "r²SCAN": 107, "PBEsol": 68.5}, "axial_b_MHz": {"HSE06": -17.2, "DD-PBE0": -17.4, "r²SCAN": -19.4, "PBEsol": -20.6}, "principal_values_in_HSE06_MHz": [124, 98.2, 59.6], "axis_of_b_in_HSE06": "-0.02 -0.35 0.94"}, {"nucleus": "¹⁷O", "count": 2, "role": "the one with the most spin in HSE06", "place_Å": "1.00 -2.06 -0.50", "neighbours": "2 Hf at 2.04 to 2.22 Å, 1 O at 2.29 Å and 1 La at 2.34 Å", "spin_on_each_atom": {"HSE06": 0.502, "DD-PBE0": 0.496, "r²SCAN": 0.463, "PBEsol": 0.407}, "spin_in_its_sphere_in_HSE06": {"s": 0.011, "p": 0.43}, "isotropic_a_MHz": {"HSE06": -30.2, "DD-PBE0": -28.4, "r²SCAN": -39.3, "PBEsol": -17.9}, "core's_part_of_a_in_HSE06_MHz": 34.7, "axial_b_MHz": {"HSE06": -40.5, "DD-PBE0": -40.0, "r²SCAN": -37.6, "PBEsol": -31.9}, "principal_values_in_HSE06_MHz": [-111, 10.6, 10.1], "axis_of_b_in_HSE06": "0.06 0.94 -0.33", "quadrupole_coupling_eQVzz/h_MHz": {"HSE06": -8.59, "DD-PBE0": -8.45, "r²SCAN": -7.61, "PBEsol": -6.3}, "η_in_HSE06": 0.21}, {"nucleus": "¹⁷O", "count": 1, "place_Å": "3.95 1.40 1.29", "from_the_nearest_atom_with_the_most_spin_Å": 2.1, "neighbours": "1 O at 2.10 Å and 4 Hf at 2.20 to 2.45 Å", "spin_on_each_atom": {"HSE06": 0.447, "DD-PBE0": 0.444, "r²SCAN": 0.418, "PBEsol": 0.383}, "spin_in_its_sphere_in_HSE06": {"s": 0.012, "p": 0.383}, "isotropic_a_MHz": {"HSE06": -37.3, "DD-PBE0": -35.7, "r²SCAN": -46.0, "PBEsol": -26.1}, "core's_part_of_a_in_HSE06_MHz": 31.2, "axial_b_MHz": {"HSE06": -36.4, "DD-PBE0": -36.1, "r²SCAN": -34.1, "PBEsol": -30.0}, "principal_values_in_HSE06_MHz": [-110, -1.08, -0.63], "axis_of_b_in_HSE06": "0.89 0.07 0.45", "quadrupole_coupling_eQVzz/h_MHz": {"HSE06": -7.12, "DD-PBE0": -7.05, "r²SCAN": -6.43, "PBEsol": -5.54}, "η_in_HSE06": 0.06}, {"nucleus": "¹⁷O", "count": 1, "place_Å": "1.57 -4.14 0.26", "from_the_nearest_atom_with_the_most_spin_Å": 2.29, "neighbours": "3 Hf at 2.08 to 2.25 Å and 1 O at 2.29 Å", "spin_on_each_atom": {"HSE06": 0.425, "DD-PBE0": 0.424, "r²SCAN": 0.399, "PBEsol": 0.355}, "spin_in_its_sphere_in_HSE06": {"s": 0.01, "p": 0.362}, "isotropic_a_MHz": {"HSE06": -27.1, "DD-PBE0": -25.4, "r²SCAN": -34.2, "PBEsol": -14.7}, "core's_part_of_a_in_HSE06_MHz": 29.2, "axial_b_MHz": {"HSE06": -34.1, "DD-PBE0": -33.9, "r²SCAN": -31.8, "PBEsol": -27.3}, "principal_values_in_HSE06_MHz": [-95.3, 7.25, 6.75], "axis_of_b_in_HSE06": "-0.47 0.88 -0.08", "quadrupole_coupling_eQVzz/h_MHz": {"HSE06": -6.97, "DD-PBE0": -6.94, "r²SCAN": -6.31, "PBEsol": -5.32}, "η_in_HSE06": 0.24}, {"nucleus": "¹⁷⁷Hf", "count": 1, "place_Å": "2.93 -2.72 -0.40", "from_the_nearest_atom_with_the_most_spin_Å": 2.04, "neighbours": "7 O at 2.04 to 2.18 Å", "spin_on_each_atom": {"HSE06": -0.024, "DD-PBE0": -0.023, "r²SCAN": -0.02, "PBEsol": -0.014}, "spin_in_its_sphere_in_HSE06": {"s": -0.001, "p": -0.001, "d": -0.025}, "isotropic_a_MHz": {"HSE06": -12.9, "DD-PBE0": -12.5, "r²SCAN": -12.0, "PBEsol": -9.45}, "axial_b_MHz": {"HSE06": 0.38, "DD-PBE0": 0.36, "r²SCAN": 0.3, "PBEsol": 0.2}, "principal_values_in_HSE06_MHz": [-13.4, -13.2, -12.2], "axis_of_b_in_HSE06": "0.49 0.16 0.86"}, {"nucleus": "¹⁷⁷Hf", "count": 1, "place_Å": "2.38 0.29 2.39", "from_the_nearest_atom_with_the_most_spin_Å": 2.11, "neighbours": "7 O at 2.00 to 2.31 Å", "spin_on_each_atom": {"HSE06": -0.013, "DD-PBE0": -0.013, "r²SCAN": -0.012, "PBEsol": -0.009}, "spin_in_its_sphere_in_HSE06": {"s": -0.001, "d": -0.013}, "isotropic_a_MHz": {"HSE06": -11.9, "DD-PBE0": -11.4, "r²SCAN": -9.88, "PBEsol": -7.7}, "axial_b_MHz": {"HSE06": -0.58, "DD-PBE0": -0.57, "r²SCAN": -0.55, "PBEsol": -0.51}, "principal_values_in_HSE06_MHz": [-13.0, -11.9, -10.7]}, {"nucleus": "¹⁷⁷Hf", "count": 1, "place_Å": "2.83 2.64 -0.50", "from_the_nearest_atom_with_the_most_spin_Å": 2.05, "neighbours": "7 O at 2.02 to 2.45 Å", "spin_on_each_atom": {"HSE06": -0.014, "DD-PBE0": -0.013, "r²SCAN": -0.012, "PBEsol": -0.009}, "spin_in_its_sphere_in_HSE06": {"s": -0.001, "p": -0.001, "d": -0.013}, "isotropic_a_MHz": {"HSE06": -11.5, "DD-PBE0": -11.0, "r²SCAN": -9.61, "PBEsol": -7.34}, "axial_b_MHz": {"HSE06": -0.5, "DD-PBE0": -0.49, "r²SCAN": -0.43, "PBEsol": -0.35}, "principal_values_in_HSE06_MHz": [-12.5, -11.2, -10.7], "axis_of_b_in_HSE06": "0.27 -0.53 0.80"}, {"nucleus": "¹⁷⁷Hf", "count": 1, "place_Å": "4.58 2.98 2.69", "from_the_nearest_atom_with_the_most_spin_Å": 3.92, "neighbours": "7 O at 2.02 to 2.29 Å", "spin_on_each_atom": {"HSE06": 0.005, "DD-PBE0": 0.005, "r²SCAN": 0.004, "PBEsol": 0.006}, "spin_in_its_sphere_in_HSE06": {"p": 0.002, "d": 0.002}, "isotropic_a_MHz": {"HSE06": 2.6, "DD-PBE0": 2.6, "r²SCAN": 1.32, "PBEsol": 0.79}, "axial_b_MHz": {"HSE06": 1.73, "DD-PBE0": 1.75, "r²SCAN": 1.74, "PBEsol": 1.85}, "principal_values_in_HSE06_MHz": [6.06, 0.91, 0.82], "axis_of_b_in_HSE06": "0.10 0.65 0.75"}], "agreement_between_methods": {"about": "Each is against HSE06. The overlap is 1 − Σ|s − s′|/Σ(|s| + |s′|) over all atoms, and is 1 where their spins are the same. The counts and the mean are over the shells above that have a principal value of 5 MHz or more in HSE06, and the mean is of the changes' sizes, in the principal value whose axis lies nearest to that of HSE06's largest. DD-PBE0 has nearly HSE06's share of exact exchange in this host, so their agreement is little test.", "DD-PBE0": {"overlap_of_the_atoms'_spins": 0.99, "shells_with_the_same_sign_of_a": "8 of 8", "same_strongest_shell": true, "mean_change_in_the_largest_principal_value_percent": 2}, "r²SCAN": {"overlap_of_the_atoms'_spins": 0.94, "shells_with_the_same_sign_of_a": "8 of 8", "same_strongest_shell": true, "mean_change_in_the_largest_principal_value_percent": 10}, "PBEsol": {"overlap_of_the_atoms'_spins": 0.85, "shells_with_the_same_sign_of_a": "8 of 8", "same_strongest_shell": true, "mean_change_in_the_largest_principal_value_percent": 27}}, "host_crystal": {"space_group": "P2_1/c", "primitive_cell_Å": ["5.1136 0.0000 -0.0068", "0.0000 5.1816 0.0000", "-0.8647 0.0000 5.2237"], "supercell_matrix": [[-1, 2, -1], [1, 2, 1], [2, -1, -1]], "nearest_image_Å": 12.4}, "run_times": ["a rough start in PBEsol or PBEsol+U, an HSE06 relaxation, and the couplings in HSE06 and then in the three other methods, in VASP (144 atoms): 11,526 s on 16 vCPUs (AMD EPYC)."]}